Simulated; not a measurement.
{"formula": "Ca2ZnGa6", "space_group": "C2/m", "property": "Bader charges", "method": {"name": "r²SCAN, with Bader's analysis of the density", "program": "our DFT code", "known_error": "In our tests on over 100 crystals, our DFT code's and VASP's mean charges of an element differed by 0.01 e in the median, and by about 0.3 e at most, in perchlorates, where our DFT code's match a calculation with all the electrons."}, "notes": ["A Bader charge is not an oxidation state: in a salt it's usually smaller, and in an alloy it also counts how the atoms share the space.", "Our own script averages the atoms' charges, and gives any maximum of the density on a bond between two like atoms of a non-metal or metalloid to those atoms.", "Electrons between the atoms, as in an electride, count as an atom's unless the density has a maximum there."], "structure": {"cell": {"a": 10.196, "b": 5.89, "c": 6.126, "beta": 106.37}, "sites": [["Ca", "4i", 0.3529, 0, 0.1483], ["Zn", "2a", 0, 0, 0], ["Ga", "4i", 0.1181, 0, 0.673], ["Ga", "8j", 0.1364, 0.2756, 0.335]], "relaxed_in": "r²SCAN", "starting_structure": "a calculated one from the Alexandria database"}, "values": {"mean_charges_e": {"Ca": 1.34, "Zn": -0.16, "Ga": -0.42}, "mean_basin_volumes_Å3": {"Ca": 14.4, "Zn": 18.2, "Ga": 21.6}}, "ground_state": {"method": "r²SCAN", "program": "our DFT code", "energy_above_hull_meV_per_atom": 113, "magnetic_order": "none"}, "run_times": {"this_property": ["Our DFT code, r²SCAN single point with Bader charges (9 atoms, 540 k-points): 16 s on 16 vCPUs (AMD EPYC)."]}}